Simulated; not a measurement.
{"material": "amorphous SiO₂/largely crystalline HfO₂ with an oxide layer of 75% B and 25% Lu", "family": "dipole layers between amorphous silica and largely crystalline hafnia", "design": {"dopant": "Lu", "codopant": "B", "share": 75}, "added_cations_1e14_per_cm2": {"B": 5.44, "Lu": 1.81}, "method": "Learned potentials made this structure. NEP89 quenched the two films, and PET-MAD relaxed them, and then, with every mass set to 25 u, melted the middle of the stack at 5000 K, held it at 3200 K for 4.5 ps, cooled it to 1400 K in 9 ps and then to 100 K, and relaxed it. r²SCAN at 500 eV (PAW, Γ point, dipole correction) then relaxed it for up to 12 steps, towards 0.12 eV/Å. Atoms tagged 0 stayed where the potentials put them, and those tagged 2 moved as one body. The undoped stacks' and crystalline oxides' values were calculated beforehand in the DFT code, with the same PAW files. A threshold shift is the vacuum step of a blank, which is the same stack with a layer of HfO₂, less this stack's.", "check_against_measurements": "This method missed its check: for six elements, differences between mean shifts were 0.32 V off, where 0.25 was allowed and predicting no change gives 0.44. That supports a large change's direction, and not its size. The other quantities are unchecked. No measured shift was compared for B. No measured shift was compared for Lu.", "limits": "There is no silicon channel, gate metal or fixed charge, and the layer was put at the interface by hand. The potentials have no explicit long-range electrostatics. PET-MAD's energies favour large dipoles more than r²SCAN's do, so it probably exaggerates differences between layers. The slab's free faces can set its gap. The melt's height is fixed by an assumed volume for each oxide, which the added thickness mostly repeats.", "note": "This is one small glass. Its step scatters from glass to glass by 0.6 to 1.2 V, depending on the layer, so only the mean of many is a prediction. A state's shares are as the DFT code divides it among the atoms, and another division would give other shares.", "zero_of_the_shifts": "The blank only adds HfO₂ to HfO₂, which should shift nothing, yet its vacuum step lies 0.26 ± 0.05 V from that of the stack with no layer, for an unknown cause. So the zero of these shifts is unsure by about that much, and those from the blank were mostly more negative than the measured ones. This layer's mean shift is negative from the blank and positive from the stack with no layer, so the calculation doesn't show which way it moves a threshold.", "threshold_shift_of_all_cells_V": {"mean": -0.133, "standard_error": 0.079, "cells": 128, "mean_from_the_stack_with_no_layer": 0.132}, "r2SCAN": {"vacuum_step_hafnia_less_silica_eV": -0.136, "slab_gap_eV": 3.765, "highest_filled_state_shares": {"O": 0.94, "Si": 0.0, "Hf": 0.04, "B": 0.01, "Lu": 0.0}, "lowest_empty_state_shares": {"O": 0.67, "Si": 0.32, "Hf": 0.0, "B": 0.0, "Lu": 0.01}, "threshold_shift_V": -1.686, "largest_force_left_eV_per_angstrom": 0.082, "dopants": {"B": {"effective_coordination_number": 3.13, "oxygen_bond_angstrom": 1.394, "share_of_its_oxygens_on_Si": 0.0, "share_of_its_oxygens_on_Hf": 0.82}, "Lu": {"effective_coordination_number": 4.38, "oxygen_bond_angstrom": 2.136, "share_of_its_oxygens_on_Si": 0.38, "share_of_its_oxygens_on_Hf": 0.62}}, "Si_O_Si_bridges": 45, "oxygens_on_one_Si": 5, "O_O_bonds": 0}, "structure_from_the_learned_potentials": {"cell_angstrom": [10.5, 10.5, 29.0], "elements": "O O Si O O O O O O Si Si Si Si O O Si O Si O O O Si Si O O Si O O Si O O O O Si O Si Si O O Si O O O O O O O O Si O O O Si O O O O Si Si Si Si O Si Si O O O O O Si O O Hf O O Hf O Hf Hf O O O Hf Hf O O Hf O Hf O Hf O O O Hf O Hf O O O O O Hf O O O O O O O O O O O O O O O O Hf O O Hf Hf O O O Hf O O Hf Hf O O O Hf O O Hf Hf O Hf Hf Hf B B O Lu B Lu O O O O B B O O O O O O O B", "tags": "11001001010010001110111011101010100111100110100101100101011000010011101021212121212121112222221211111221222211121111211111121122221122221221212211111111111111111111", "positions_angstrom": [[9.668, 1.943, 12.721], [4.454, 8.338, 10.086], [0.344, 5.976, 6.343], [9.718, 9.804, 5.531], [2.824, 2.336, 9.173], [4.152, 6.838, 8.029], [7.251, 0.693, 5.415], [9.102, 4.318, 11.33], [0.529, 8.757, 7.65], [7.592, 0.627, 11.124], [0.458, 9.596, 9.022], [3.5, 6.407, 6.602], [5.014, 4.929, 11.658], [6.832, 5.11, 6.893], [0.654, 3.058, 8.074], [5.507, 4.121, 6.761], [4.19, 1.159, 13.216], [9.301, 8.43, 11.205], [7.957, 5.602, 9.272], [6.113, 8.684, 8.035], [0.885, 10.453, 12.47], [4.252, 3.075, 9.527], [8.057, 5.527, 10.866], [4.323, 5.068, 6.146], [8.713, 9.99, 11.913], [1.482, 9.098, 11.752], [3.034, 2.18, 15.36], [5.189, 3.599, 8.269], [1.217, 2.083, 9.177], [5.562, 2.706, 5.889], [5.073, 3.596, 12.637], [8.28, 10.356, 7.619], [6.616, 1.206, 12.274], [6.818, 10.139, 8.302], [4.544, 0.043, 5.499], [9.93, 0.371, 13.067], [3.754, 0.836, 14.821], [5.506, 8.715, 12.543], [9.578, 9.014, 9.728], [5.759, 1.071, 6.052], [3.595, 9.379, 7.65], [4.386, 6.366, 12.046], [4.908, 1.997, 10.586], [9.48, 6.137, 7.272], [9.466, 10.377, 14.47], [8.721, 3.647, 7.623], [3.735, 7.748, 5.64], [1.606, 9.339, 10.141], [0.486, 8.895, 6.016], [0.545, 2.54, 10.594], [8.433, 7.08, 11.325], [1.92, 6.02, 6.82], [4.563, 8.34, 8.454], [8.483, 1.83, 10.496], [1.916, 9.595, 5.571], [4.104, 4.445, 10.391], [0.292, 7.362, 5.446], [4.362, 7.987, 11.7], [5.141, 2.006, 12.224], [8.717, 0.44, 6.147], [3.476, 9.358, 6.021], [0.119, 4.393, 5.864], [10.071, 3.192, 6.858], [9.59, 2.748, 11.286], [9.642, 1.796, 6.146], [0.574, 0.648, 8.646], [2.875, 8.499, 12.219], [4.514, 7.743, 15.336], [2.822, 9.994, 14.914], [8.234, 5.179, 7.76], [6.933, 10.305, 9.921], [5.866, 0.78, 7.649], [6.615, 5.946, 22.058], [1.595, 4.701, 18.543], [4.866, 7.059, 21.767], [4.92, 6.038, 16.397], [6.614, 4.573, 23.53], [5.971, 1.369, 17.724], [1.368, 3.282, 23.158], [6.481, 5.754, 19.956], [3.117, 4.573, 23.529], [6.785, 6.739, 17.341], [8.366, 8.532, 23.154], [4.667, 8.35, 19.561], [1.369, 9.787, 21.571], [6.321, 3.16, 18.85], [8.333, 2.928, 19.546], [8.298, 3.912, 16.107], [3.115, 5.946, 22.055], [3.115, 9.823, 23.53], [10.116, 0.699, 22.054], [10.116, 4.575, 23.531], [3.116, 2.132, 23.585], [6.616, 7.382, 23.583], [1.306, 9.756, 19.181], [1.367, 4.537, 21.574], [1.554, 6.575, 19.275], [10.112, 3.001, 20.308], [5.143, 0.305, 15.559], [1.093, 4.704, 15.831], [4.108, 7.53, 17.787], [8.364, 4.537, 21.575], [8.366, 3.282, 23.157], [10.056, 0.079, 19.958], [10.116, 2.134, 23.582], [3.115, 7.382, 23.58], [4.866, 1.811, 21.767], [10.116, 7.385, 23.582], [4.172, 4.559, 17.599], [1.26, 8.021, 17.924], [7.451, 10.384, 17.45], [8.364, 9.787, 21.57], [8.978, 8.348, 18.281], [4.766, 10.226, 18.798], [2.701, 8.438, 19.95], [10.107, 6.401, 19.944], [8.365, 7.062, 21.766], [3.413, 5.997, 19.989], [3.972, 1.733, 17.868], [2.81, 8.538, 16.325], [8.618, 4.771, 18.32], [7.079, 1.048, 19.802], [8.157, 9.876, 19.375], [6.616, 0.696, 22.057], [3.388, 3.207, 20.107], [2.64, 0.76, 19.725], [10.115, 9.825, 23.523], [1.367, 8.532, 23.154], [4.866, 9.784, 21.573], [1.367, 1.814, 21.767], [8.128, 6.698, 19.151], [1.494, 3.045, 19.722], [4.867, 4.535, 21.572], [6.617, 2.132, 23.583], [6.616, 9.823, 23.529], [4.866, 8.53, 23.156], [0.032, 0.17, 17.415], [8.366, 1.813, 21.766], [3.116, 0.696, 22.058], [2.545, 3.562, 16.675], [1.366, 7.062, 21.765], [4.816, 4.367, 19.504], [10.115, 5.947, 22.058], [4.867, 3.281, 23.156], [3.526, 0.526, 18.491], [7.721, 6.981, 16.347], [7.601, 8.035, 15.474], [9.049, 9.519, 16.376], [10.4, 1.505, 17.698], [5.873, 9.065, 14.554], [2.669, 10.157, 17.671], [1.695, 7.085, 15.468], [6.387, 2.54, 16.184], [6.599, 5.195, 11.408], [6.925, 3.737, 15.9], [1.917, 5.745, 15.505], [6.192, 4.825, 15.493], [0.181, 8.107, 11.972], [3.248, 5.262, 15.438], [6.805, 8.364, 19.738], [8.862, 6.204, 16.414], [9.16, 2.012, 18.012], [1.055, 2.297, 17.792], [8.654, 4.912, 16.938]]}, "structure_after_r2SCAN": {"cell_angstrom": [10.5, 10.5, 29.0], "elements": "O O Si O O O O O O Si Si Si Si O O Si O Si O O O Si Si O O Si O O Si O O O O Si O Si Si O O Si O O O O O O O O Si O O O Si O O O O Si Si Si Si O Si Si O O O O O Si O O Hf O O Hf O Hf Hf O O O Hf Hf O O Hf O Hf O Hf O O O Hf O Hf O O O O O Hf O O O O O O O O O O O O O O O O Hf O O Hf Hf O O O Hf O O Hf Hf O O O Hf O O Hf Hf O Hf Hf Hf B B O Lu B Lu O O O O B B O O O O O O O B", "tags": "11001001010010001110111011101010100111100110100101100101011000010011101021212121212121112222221211111221222211121111211111121122221122221221212211111111111111111111", "positions_angstrom": [[9.688, 2.049, 12.666], [4.449, 8.363, 10.062], [0.344, 5.976, 6.343], [9.718, 9.804, 5.531], [2.829, 2.357, 9.185], [4.152, 6.838, 8.029], [7.251, 0.693, 5.415], [9.111, 4.4, 11.287], [0.529, 8.757, 7.65], [7.614, 0.685, 11.087], [0.458, 9.596, 9.022], [3.5, 6.407, 6.602], [5.029, 5.007, 11.631], [6.832, 5.11, 6.893], [0.654, 3.058, 8.074], [5.507, 4.121, 6.761], [4.168, 1.255, 13.049], [9.322, 8.5, 11.225], [7.972, 5.655, 9.251], [6.113, 8.684, 8.035], [0.954, 10.613, 12.211], [4.25, 3.12, 9.526], [8.069, 5.608, 10.85], [4.323, 5.068, 6.146], [8.746, 10.083, 11.857], [1.531, 9.16, 11.691], [2.914, 2.482, 15.046], [5.189, 3.599, 8.269], [1.222, 2.089, 9.179], [5.562, 2.706, 5.889], [5.132, 3.668, 12.587], [8.28, 10.356, 7.619], [6.647, 1.251, 12.258], [6.818, 10.139, 8.302], [4.544, 0.043, 5.499], [10.046, 0.49, 12.92], [3.601, 1.09, 14.624], [5.576, 8.842, 12.408], [9.587, 9.036, 9.727], [5.759, 1.071, 6.052], [3.595, 9.379, 7.65], [4.412, 6.445, 12.026], [4.988, 2.063, 10.526], [9.48, 6.137, 7.272], [9.676, 10.416, 14.3], [8.721, 3.647, 7.623], [3.735, 7.748, 5.64], [1.644, 9.266, 10.066], [0.486, 8.895, 6.016], [0.537, 2.608, 10.556], [8.465, 7.145, 11.321], [1.92, 6.02, 6.82], [4.563, 8.34, 8.454], [8.472, 1.91, 10.454], [1.916, 9.595, 5.571], [4.102, 4.497, 10.378], [0.292, 7.362, 5.446], [4.398, 8.062, 11.68], [5.196, 2.093, 12.156], [8.717, 0.44, 6.147], [3.476, 9.358, 6.021], [0.119, 4.393, 5.864], [10.071, 3.192, 6.858], [9.584, 2.84, 11.235], [9.642, 1.796, 6.146], [0.574, 0.648, 8.646], [2.917, 8.584, 12.193], [4.486, 8.087, 14.996], [2.634, 10.291, 14.615], [8.234, 5.179, 7.76], [6.948, 10.338, 9.907], [5.866, 0.78, 7.649], [6.503, 6.224, 21.626], [1.511, 5.008, 18.076], [4.754, 7.337, 21.335], [4.851, 6.316, 15.976], [6.502, 4.85, 23.098], [5.894, 1.572, 17.281], [1.256, 3.56, 22.726], [6.336, 6.026, 19.529], [3.005, 4.851, 23.097], [6.723, 7.002, 16.943], [8.254, 8.81, 22.722], [4.567, 8.551, 19.198], [1.257, 10.065, 21.14], [6.239, 3.425, 18.403], [8.216, 3.178, 19.153], [8.228, 4.154, 15.721], [3.003, 6.224, 21.624], [3.004, 10.1, 23.098], [10.004, 0.977, 21.622], [10.004, 4.853, 23.099], [3.004, 2.41, 23.153], [6.504, 7.66, 23.151], [1.222, 10.078, 18.811], [1.256, 4.814, 21.142], [1.468, 6.884, 18.839], [9.997, 3.299, 19.914], [4.953, 0.56, 15.438], [0.999, 5.05, 15.324], [3.983, 7.739, 17.405], [8.252, 4.815, 21.144], [8.254, 3.56, 22.726], [9.943, 0.4, 19.555], [10.004, 2.412, 23.15], [3.003, 7.659, 23.149], [4.754, 2.088, 21.336], [10.004, 7.663, 23.15], [4.082, 4.848, 17.167], [1.117, 8.342, 17.482], [7.436, 10.551, 16.996], [8.252, 10.064, 21.138], [8.955, 8.563, 18.045], [4.694, 10.423, 18.416], [2.573, 8.684, 19.517], [10.037, 6.618, 19.525], [8.254, 7.339, 21.335], [3.314, 6.271, 19.562], [3.947, 1.988, 17.554], [2.737, 8.821, 15.99], [8.508, 5.021, 17.936], [6.952, 1.297, 19.374], [8.039, 10.138, 18.972], [6.504, 0.974, 21.626], [3.258, 3.49, 19.699], [2.592, 1.006, 19.365], [10.003, 10.103, 23.092], [1.255, 8.81, 22.722], [4.754, 10.062, 21.141], [1.256, 2.091, 21.335], [8.031, 6.933, 18.798], [1.365, 3.374, 19.328], [4.755, 4.812, 21.14], [6.505, 2.41, 23.152], [6.505, 10.101, 23.097], [4.755, 8.808, 22.725], [-0.02, 0.457, 17.078], [8.254, 2.091, 21.335], [3.004, 0.974, 21.626], [2.39, 3.942, 16.289], [1.254, 7.34, 21.334], [4.717, 4.589, 19.071], [10.003, 6.225, 21.626], [4.755, 3.559, 22.724], [3.493, 0.769, 18.136], [7.668, 7.204, 15.957], [7.611, 8.262, 15.09], [9.186, 9.548, 16.133], [10.295, 1.794, 17.317], [5.912, 9.422, 14.384], [2.602, 10.446, 17.303], [1.616, 7.433, 15.013], [6.318, 2.77, 15.73], [6.6, 5.285, 11.349], [6.854, 3.979, 15.497], [1.839, 6.097, 15.037], [6.133, 5.085, 15.095], [0.206, 8.226, 12.0], [3.168, 5.604, 15.007], [6.695, 8.623, 19.33], [8.811, 6.437, 16.04], [9.05, 2.278, 17.618], [0.937, 2.614, 17.396], [8.58, 5.146, 16.563]]}, "run_times": ["melt and quench of 2 cells with the learned potential PET-MAD, 64 runs (164 atoms): 1,990 to 3,538 s each on 4 vCPUs (AMD EPYC, Intel Xeon).", "r²SCAN relaxation, 128 runs (164 atoms): 103 to 1,039 s each on 16 vCPUs (AMD EPYC, Intel Xeon).", "HSE06 single point, 4 runs (164 atoms): 439 to 869 s each on 16 vCPUs (AMD EPYC, Intel Xeon)."]}